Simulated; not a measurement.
{"formula": "Ca4PdAl3", "space_group": "Pmm2", "property": "Bader charges", "method": {"name": "r²SCAN, with Bader's analysis of the density", "program": "our DFT code", "known_error": "In our tests on over 100 crystals, our DFT code's and VASP's mean charges of an element differed by 0.01 e in the median, and by about 0.3 e at most, in perchlorates, where our DFT code's match a calculation with all the electrons."}, "notes": ["Sites are numbered by element in the order of the structure's list, and are given only where an element's atoms differ by 0.05 e or more.", "A Bader charge is not an oxidation state: in a salt it's usually smaller, and in an alloy it also counts how the atoms share the space.", "Our own script averages the atoms' charges, and gives any maximum of the density on a bond between two like atoms of a non-metal or metalloid to those atoms.", "Electrons between the atoms, as in an electride, count as an atom's unless the density has a maximum there."], "structure": {"cell": {"a": 4.244, "b": 4.437, "c": 11.487}, "sites": [["Ca", "1a", 0, 0, 0], ["Ca", "1b", 0, 0.5, 0.3039], ["Ca", "1c", 0.5, 0, 0.5174], ["Ca", "1d", 0.5, 0.5, 0.7984], ["Pd", "1a", 0, 0, 0.7058], ["Al", "1b", 0, 0.5, 0.6012], ["Al", "1c", 0.5, 0, 0.2192], ["Al", "1d", 0.5, 0.5, 0.0876]], "relaxed_in": "r²SCAN", "starting_structure": "a calculated one from the Alexandria database"}, "values": {"mean_charges_e": {"Ca": 1.32, "Pd": -2.32, "Al": -0.99}, "charges_of_unlike_sites_e": {"Al1": -0.28, "Al2": -1.33, "Al3": -1.37}, "mean_basin_volumes_Å3": {"Ca": 16.5, "Pd": 41.3, "Al": 36.3}}, "ground_state": {"method": "r²SCAN", "program": "our DFT code", "energy_above_hull_meV_per_atom": 72, "magnetic_order": "none"}, "run_times": {"this_property": ["Our DFT code, r²SCAN single point with Bader charges (8 atoms, 384 k-points): 35 s on 4 vCPUs (Intel Xeon)."]}}